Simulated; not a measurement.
{"formula": "MgIrSi2", "space_group": "Cmcm", "property": "electric field gradients and quadrupole couplings", "method": {"name": "r²SCAN", "program": "dft", "known_error": "These runs use's own PAW data, which differ from the ground state's."}, "notes": ["The gradients are for atoms at rest. Vzz is the tensor's principal value of largest size. A coupling is the size of eQVzz/h, for the isotope's tabulated quadrupole moment Q (Stone, IAEA, INDC(NDS)-0833, 2021).", "Spin–orbit coupling is left out, which can move the gradients at and beside Ir. In our tests it moved some heavy elements' by next to nothing, and Bi's in Bi₂Se₃ by over half."], "caution": "Some of these results are doubtful; see the notes after them.", "structure": {"cell": {"a": 3.788, "b": 9.012, "c": 7.154}, "sites": [["Mg", "4c", 0, 0.0716, 0.25], ["Ir", "4c", 0, 0.7872, 0.25], ["Si", "8f", 0, 0.3584, 0.0426]], "relaxed_in": "r²SCAN", "starting_structure": "a guess, made by putting other elements into a known structure and scaling its cell"}, "values": {"sites": {"Mg": {"Vzz_1e21_V_per_m2": 3.17, "asymmetry": 0.97, "isotope": "25Mg", "quadrupole_coupling_size_MHz": 15.3, "highest_NQR_line_MHz": 4.06}, "Ir": {"Vzz_1e21_V_per_m2": -11.6, "asymmetry": 0.08, "Vzz_axis": "along c", "isotope": "191Ir", "quadrupole_coupling_size_MHz": 229, "highest_NQR_line_MHz": 115}, "Si": {"Vzz_1e21_V_per_m2": 3.19, "asymmetry": 0.31}}}, "ground_state": {"method": "r²SCAN", "program": "dft", "energy_above_hull_meV_per_atom": 11, "magnetic_order": "none"}, "notes_on_the_results": {"notes": ["By Löwdin's projections in the DFT code, Ir's d orbitals hold 8.26 electrons, and dxy + dx²−y² − (dxz + dyz)/2 − dz² is +0.17, with z along the axis of Vzz. These counts move charge from anions to cations, so they compare only between sites with like neighbours, and to about 0.03 electron. A positive imbalance makes Vzz more positive, but uneven p orbitals, which aren't counted, often outweigh it.", "The gradient at Ir is less sure than the known error says.", "At Mg and Si, a coarser mesh of k-points may change the gradient by up to a quarter, or by 0.04 × 10²¹ V/m² where it is small.", "Where the asymmetry is near 1, Vzz's sign and axis say little."]}, "run_times": {"this_property": ["r²SCAN single point with electric field gradients (8 atoms, 3,402 k-points): 2.7 min on 4 vCPUs (Intel Xeon).", "r²SCAN single point with electric field gradients on a coarser k-mesh as a check (8 atoms, 1,470 k-points): 29 s on 4 vCPUs (Intel Xeon).", "r²SCAN single point (8 atoms, 800 k-points): 15 s on 4 vCPUs (AMD EPYC).", "Together these used 14 vCPU-minutes."]}}